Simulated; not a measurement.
{"formula": "Sn2SeS", "space_group": "P2_1/m", "property": "orbital make-up of the electronic states", "method": {"name": "r²SCAN+rVV10, with Löwdin's projections of the states", "program": "our DFT code", "known_error": "In our tests on 61 crystals, our DFT code and VASP agreed within 0.05 eV on a centre and 1 point on a share nine times in ten, but another choice of orbitals often changes a share by 10 to 60% of itself, and typically moves a centre by 0.1 eV, or by 0.3 for an early metal's d and 0.7 for a metal's p."}, "notes": ["Our DFT code projects the states on free atoms' orbitals, made orthogonal by Löwdin's method, and our own script averages over energy, so counts and shares are approximate.", "A shell's centre is the mean energy of the middle 80% of its filled states, over all its element's atoms, and its marks are the means around their 10% and 90% points. Its count includes its share of the bonds, so a formally empty shell has one too.", "Energies are from the valence-band top, and states are counted down to −17 eV. A shell may have gaps between its marks, so its centre is a mean and needn't be a level. Weight in a distant band can pull a mark far out, and the centre too.", "The shares of the highest filled and the lowest empty state are means over any states that are degenerate with them. Those within 0.3 eV can differ, since a flatter band nearby can outweigh that state.", "The rest of the states lies in shells that aren't named, such as most elements' outer s, or in no orbital, as between the atoms.", "These states are calculated without spin–orbit coupling, which would split Se 4p and Sn 5p."], "caution": "The crystal's structure or ground state is in some doubt; see the notes after the results.", "values": {"filled_shells": {"Sn 5s": {"electrons_per_atom": 1.8, "centre_eV": -5.96, "lower_mark_eV": -9.6, "upper_mark_eV": -1.0}, "Sn 5p": {"electrons_per_atom": 1.8, "centre_eV": null, "lower_mark_eV": null, "upper_mark_eV": -1.3}, "Se 4p": {"electrons_per_atom": 4.5, "centre_eV": -3.05, "lower_mark_eV": -6.5, "upper_mark_eV": -1.0}, "S 3p": {"electrons_per_atom": 4.6, "centre_eV": -3.36, "lower_mark_eV": -6.7, "upper_mark_eV": -1.3}}, "shares_within_0.3_eV_of_the_valence_band_top_percent": {"Se 4p": 40, "Sn 5s": 35, "Sn 5p": 12, "S 3p": 10, "the rest": 3}, "shares_within_0.3_eV_of_the_conduction_band_bottom_percent": {"Sn 5p": 61, "Se 4p": 8, "S 3p": 8, "Sn 5s": 6, "the rest": 16}, "shares_of_the_highest_filled_state_percent": {"Se 4p": 48, "Sn 5s": 40, "Sn 5p": 9, "the rest": 3}, "shares_of_the_lowest_empty_state_percent": {"Sn 5p": 63, "S 3p": 7, "Se 4p": 7, "Sn 5s": 5, "the rest": 18}}, "structure": {"cell": {"a": 4.536, "b": 4.039, "c": 11.308, "beta": 90.18}, "sites": [["Sn", "2e", 0.1095, 0.25, 0.3748], ["Sn", "2e", 0.3598, 0.25, 0.8895], ["Se", "2e", 0.4822, 0.25, 0.6506], ["S", "2e", 0.011, 0.25, 0.1445]], "relaxed_in": "r²SCAN+rVV10", "starting_structure": "a calculated one from the Open Quantum Materials Database"}, "ground_state": {"method": "r²SCAN+rVV10", "program": "our DFT code", "energy_above_hull_meV_per_atom": 4, "magnetic_order": "none"}, "notes_on_the_results": {"notes": ["Part of Sn 5p lies far down, among the s bands, which pull its lower mark down to −12.6 eV, and can pull its centre too, which comes out at −4.30 eV, so neither is given as a value.", "The remaining notes are on the crystal's structure and ground state.", "At its size, the gap in r²SCAN+rVV10 is typically 20 to 40% too narrow, by our tests, and can be under half the real one."]}, "run_times": {"this_property": ["Our DFT code, r²SCAN+rVV10 single point with density of states (8 atoms, 147 k-points, 840-point k-mesh for the density of states): 18 s on 16 vCPUs (AMD EPYC)."]}}